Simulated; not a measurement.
{"formula": "Ta4Nb5V", "space_group": "P4/mmm", "property": "magnetic ground state among collinear orders", "method": {"name": "r²SCAN", "program": "dft", "known_error": "On metals of V to Ni other than oxides and halides in our tests, it told rightly whether a magnet has a net moment or is an antiferromagnet in 82 of 96, made strong magnets' net moments 14% too large on average, and gave moments to 13 of 22 that have no magnetic order. Its competing phases and elements may have used any of our builds. Put on one zero, their energies agreed within 0.13 meV per atom in nine of ten, but about one magnetic run in fifty ended in another state."}, "notes": ["The moments are spins alone, and a site's is that within a sphere whose radius is about 0.4 of its atom's shortest bond.", "A label such as Ta2 counts that element's sites, in the structure's order.", "The values with spin–orbit coupling rest on a further run, with no atom moved and the spins started along c. All the others leave it out.", "Plain r²SCAN's moments in the antiferromagnetic metals that we tested were about right where the measured ones are large, but 1 to 2 μB too high where those are about 2 μB or less. Plain r²SCAN also gives moments, small or large, to many metals that have no magnetic order."], "caution": "Some of these results are doubtful; see the notes after them.", "structure": {"cell": {"a": 3.296, "c": 16.306}, "sites": [["Ta", "2g", 0, 0, 0.1015], ["Ta", "2g", 0, 0, 0.3043], ["Nb", "1c", 0.5, 0.5, 0], ["Nb", "2h", 0.5, 0.5, 0.2037], ["Nb", "2h", 0.5, 0.5, 0.4055], ["V", "1b", 0, 0, 0.5]], "relaxed_in": "r²SCAN", "starting_structure": "a calculated one from the Alexandria database"}, "values": {"magnetic_order": "antiferromagnetic", "kind_of_order_is_decided_in_this_method": true, "net_moment_μB_per_formula_unit": 0.0, "site_moments_μB": {"Ta2": [0.06, -0.06], "V": [1.61, -1.61]}, "with_spin_orbit": {"sizes_of_spin_moments_μB": {"V": 1.62}}, "without_it_on_the_same_k_points": {"sizes_of_spin_moments_μB": {"V": 1.64}}, "list_of_orders": [{"order": "the ground state's order (spins opposed in all of the V–V pairs at 3.28 Å, none at 4.65 Å and all at 16.37 Å)", "energy_meV_per_magnetic_atom": -61}, {"order": "spins opposed in all of the V–V pairs at 3.28 Å, none at 4.65 Å and none at 16.37 Å", "energy_meV_per_magnetic_atom": -59}, {"order": "spins opposed in half of the V–V pairs at 3.28 Å, half at 4.65 Å and none at 16.37 Å", "energy_meV_per_magnetic_atom": -33}, {"order": "spins opposed in none of the V–V pairs at 3.28 Å, none at 4.65 Å and all at 16.37 Å (1.2 μB on V)", "energy_meV_per_magnetic_atom": -1.3}, {"order": "parallel spins (1.2 μB on V)", "energy_meV_per_magnetic_atom": 0}]}, "ground_state": {"method": "r²SCAN", "program": "dft", "energy_above_hull_meV_per_atom": 39}, "notes_on_the_results": {"notes": ["By their coarse meshes of k-points, the list's energies can be several meV off.", "Spins are opposed in all of the V–V pairs at 3.30 Å and in none at 4.66 Å. The spins form alternating (111) layers, 2.3 Å apart.", "This is the lowest state found from eight collinear starts. The list's distances and energies, per V, are from rougher runs with fewer k-points, on the structure relaxed from parallel spins. With the two compared states relaxed and with the full k-points, this state lies 70 meV per V below parallel spins. The list leaves out further states, from +4.7 up."]}}